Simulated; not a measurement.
{"formula": "K3BeF5", "space_group": "I4/mcm", "property": "dielectric response", "method": {"name": "r²SCAN perturbation theory, at 0 K", "program": "dft", "known_error": "In our tests against measurements, in r²SCAN, electronic permittivities of main-group and closed-shell compounds were typically 4% too high (65 crystals), and static ones under 20 were 4% off (85, mostly measured at room temperature)."}, "notes": ["The indices and the reflectance, at normal incidence, hold well below the gap and above the vibrations, and the polarisability is by Clausius and Mossotti's relation. A single permittivity is a mean over directions, and the single index and the reflectance follow from the mean electronic permittivity. The principal indices are listed lowest first, and the birefringence is their spread.", "Tensors have x along a and y in the plane of a and b, and a Born tensor is that of the atom at its site's listed position, with a row for each direction of the field. An element's sites are numbered in the structure's order.", "The listed frequencies are harmonic, at Γ and transverse, with each degenerate set given once. Stability away from Γ wasn't calculated.", "The remaining notes are on the crystal's structure and ground state.", "A measured crystal that otherwise matches it is reported with a distortion to a lower symmetry, which the calculated one lacks.", "The gap of a halide in r²SCAN is typically 25 to 35% too narrow, by our tests."], "structure": {"cell": {"a": 7.08, "c": 10.74}, "sites": [["K", "4a", 0, 0, 0.25], ["K", "8h", 0.1783, 0.6783, 0], ["Be", "4b", 0, 0.5, 0.25], ["F", "4c", 0, 0, 0], ["F", "16l", 0.1249, 0.6249, 0.3355]], "relaxed_in": "r²SCAN", "starting_structure": "a measured one from the Crystallography Open Database"}, "values": {"static_permittivity": 6.24, "electronic_permittivity": 1.95, "ionic_permittivity": 4.29, "refractive_index": 1.4, "principal_refractive_indices": [1.396, 1.396, 1.397], "birefringence": 0.001, "reflectance_below_the_gap": 0.027, "electronic_polarisability_Å3_per_formula_unit": 7.72, "static_permittivity_tensor": [[6.49, 0, 0], [0, 6.49, 0], [0, 0, 5.75]], "electronic_permittivity_tensor": [[1.95, 0, 0], [0, 1.95, 0], [0, 0, 1.95]], "born_charges_e": [{"site": "K1", "mean": 1.17, "tensor": [[1.15, 0, 0], [0, 1.15, 0], [0, 0, 1.21]]}, {"site": "K2", "mean": 1.16, "tensor": [[1.18, -0.02, 0], [-0.02, 1.18, 0], [0, 0, 1.12]]}, {"site": "Be", "mean": 1.73, "tensor": [[1.68, 0, 0], [0, 1.68, 0], [0, 0, 1.83]]}, {"site": "F1", "mean": -1.14, "tensor": [[-1.15, 0.01, 0], [-0.01, -1.15, 0], [0, 0, -1.11]]}, {"site": "F2", "mean": -1.02, "tensor": [[-1.01, -0.13, -0.15], [-0.13, -1.01, -0.15], [-0.15, -0.15, -1.04]]}], "infrared_active_frequencies_cm-1": [84, 97, 130, 136, 160, 168, 185, 231, 237, 387, 388, 807, 835], "permittivity_that_each_adds": [0.27, 0.96, 0.21, 0.22, 1.0, 0.73, 0.24, 0.08, 0.32, 0.01, 0.0, 0.17, 0.09], "other_optical_frequencies_cm-1": [59, 94, 94, 94, 123, 124, 126, 135, 135, 142, 154, 181, 191, 206, 242, 253, 270, 286, 375, 407, 558, 560, 825, 840], "highest_polar_longitudinal_frequency_cm-1": 894}, "ground_state": {"method": "r²SCAN", "program": "dft", "energy_above_hull_meV_per_atom": 0, "magnetic_order": "none"}, "notes_on_the_results": {"notes": ["Of the 4.29 that the ions add to the mean permittivity, 1.00 comes from the vibration at 160 cm⁻¹ (kinetic energy 76% K and 24% F), 0.96 from that at 97 cm⁻¹ (55% K and 44% F) and 0.73 from that at 168 cm⁻¹ (66% K and 33% F). The lowest vibration that adds 0.1 or more is at 84 cm⁻¹ (69% F and 31% K), and adds 0.27. The polar vibrations' mean frequency, weighted by what each adds and taken over inverse squares, is 132 cm⁻¹.", "The lowest optical vibration's kinetic energy is 56% K and 41% F, and the highest one's 84% Be and 15% F.", "The structure's symmetry forbids piezoelectricity.", "The remaining notes are on the crystal's structure and ground state.", "The crystal's relaxation began in space group P4/ncc with 36 atoms in the primitive cell, and ended within 0.03 Å of the higher symmetry of space group I4/mcm."]}, "run_times": {"this_property": ["r²SCAN DFPT Γ-point phonons, permittivity and Born charges with their ground state (18 atoms, 75 k-points, further k-points of its own for the field's response): 27 s on 16 vCPUs (AMD EPYC)."]}}